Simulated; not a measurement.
{"formula": "Co4Ga3Ge", "space_group": "P4/mmm", "property": "magnetocrystalline anisotropy and orbital moments", "method": {"name": "r²SCAN with spin–orbit coupling, in the projected form, by second variation, summed by tetrahedra", "program": "dft", "known_error": "On 20 ferromagnetic metals in our tests, given their measured structures and orders, it had the measured easy direction for 16 and the anisotropy constant within a factor of two for 10, but another order can reverse its sign. r²SCAN has no unique form for spins that can tilt. On 60 random magnets with small cells, in the DFT code but with smearing, older PAW data and coarser k-meshes, the spin–orbit part in its multicollinear form, which we trust less, differed from the projected form's by a median of 21%, and had the other sign for 6. In the projected form, second variation came within 10% of self-consistent runs for 56 of the 58 of those that had both."}, "notes": ["The anisotropy is for 0 K, and includes the dipolar energy. We haven't tested the orbital moments against measurements.", "The remaining notes are on the crystal's structure and ground state.", "r²SCAN puts the magnetic metals Cr, Fe and Co too low in energy beside many of their compounds, so one that has been made can seem unstable, most of all where that element is among its competing phases.", "r²SCAN can give a metal moments that are too large, or that the real one lacks, and can choose the wrong order."], "caution": "Some of these results are doubtful; see the notes after them.", "structure": {"cell": {"a": 2.87, "c": 11.392}, "sites": [["Co", "2g", 0, 0, 0.1241], ["Co", "2g", 0, 0, 0.3782], ["Ga", "1c", 0.5, 0.5, 0], ["Ga", "2h", 0.5, 0.5, 0.2476], ["Ge", "1d", 0.5, 0.5, 0.5]], "relaxed_in": "r²SCAN", "starting_structure": "a calculated one from the Alexandria database"}, "values": {"anisotropy_constant_MJ_per_m3": 0.006, "anisotropy_energy_meV_per_magnetic_atom": 0.0009, "easy_axis": "c", "direction_is_clear_of_the_k_point_error": false, "spin_magnetisation_T": 0.2, "orbital_moments_μB": {"spins along c": {"Co1": 0.025, "Co2": 0.027}, "spins along a": {"Co1": 0.027, "Co2": 0.028}}}, "ground_state": {"method": "r²SCAN", "program": "dft", "energy_above_hull_meV_per_atom": 52, "magnetic_order": "ferrimagnetic", "kind_of_order_is_decided_in_this_method": false}, "notes_on_the_results": {"notes": ["In the calculated order, spins are parallel out to 2.78 Å, and opposed in all of the Co1–Co1 pairs at 2.83 Å and in none at 2.87 Å. An element's sites are numbered as they come in the structure. The real crystal's pattern can be another.", "Spin–orbit coupling is added to the collinear state by second variation. In r²SCAN the spin moments within atomic spheres are Co1 0.76 and −0.65; Co2 0.90 and 0.86 μB.", "The easy axis comes out as c. Spins at right angles to it, along a, cost 0.0009 meV per magnetic atom more, so K = 0.0060 MJ/m³, to within about 0.0301 from the k-points and how they are summed. K is too near its error, so which direction is easier isn't settled.", "In meV per magnetic atom, the energy along a less that along c is made of +0.0060 from spin–orbit coupling in second variation with smearing, −0.0004 from removing the smearing and −0.0047 from the dipolar fields between the atoms (without a sample's shape). Half the change in each element's spin–orbit energy is Co +0.0009, Ga +0.0032, Ge +0.0017. That splits what two elements cause together equally between them, and would add up to the first part if second order were exact.", "Orbital moments are means over a site's atoms, projected on orthogonalised (Löwdin) atomic orbitals, in second variation, and positive where parallel to the atom's spin.", "The anisotropy field 2|K|/M would be 0.075 T and the hardness 0.43, but no field, magnetic hardness or energy product is given as a value, since K's sign isn't settled.", "The dipolar part is summed over the spin density of the run without spin–orbit coupling. It leaves out each atom's field on itself, taking an atom to be all the points that lie nearest to it. With touching spheres as the atoms, it would be −0.0044 meV per magnetic atom, in place of −0.0047.", "In its projected form, r²SCAN sees the spin density only along the direction that is being tested, so a tilt of the spins away from that direction has no exchange field.", "The finest k-mesh has 10,800 points. The directions' energies are summed on it by tetrahedra, which have no smearing but converge more slowly with the k-mesh. The density, the spin and orbital moments and the elements' shares have a Gaussian smearing of 0.1 eV. The PAW data and the cutoff, of 561 eV, are the defaults of the DFT code.", "The remaining notes are on the crystal's structure and ground state.", "The magnetic order is undecided, since the lowest states are too close to rank with confidence.", "In its magnetic order, a distortion shifts atoms by up to 0.01 Å, which is averaged out in the structure that is given."]}, "run_times": {"this_property": ["r²SCAN single point (8 atoms, 400 k-points, spin-polarised): 66 s on 4 vCPUs (Intel Xeon).", "NumPy and SciPy, dipolar sum over the spin density: 9 s on 4 vCPUs (Intel Xeon).", "r²SCAN single point with force-theorem magnetic anisotropy, continued from the converged state, 2 runs (8 atoms, 400 k-points, spin-polarised): 9.7 min (3,200-point k-mesh for the non-self-consistent bands) and 23 min (10,800-point k-mesh for the non-self-consistent bands) on 4 vCPUs (Intel Xeon).", "Together these used 2.3 vCPU-hours."]}}